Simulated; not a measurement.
{"formula": "KMn2InBr6", "space_group": "C2/c", "property": "orbital make-up of the electronic states", "method": {"name": "r²SCAN+U+rVV10 (U = 1.7 eV on Mn), with Löwdin's projections of the states", "program": "our DFT code", "known_error": "In our tests on eleven compounds of Cr to Ni, VASP's U, which acts on other orbitals than our DFT code's, gave the d states 1 to 9 points more of the valence edge, in one made the lowest empty state another band's, and moved the d states' centre up by up to 0.4 eV and the anion's p down by up to 0.6 in the five where those were compared, while another choice of orbitals often changes a share by 10 to 60% of itself."}, "notes": ["Our DFT code projects the states on free atoms' orbitals, made orthogonal by Löwdin's method, and our own script averages over energy, so counts and shares are approximate.", "A shell's centre is the mean energy of the middle 80% of its filled states, over all its element's atoms, and its marks are the means around their 10% and 90% points. Its count includes its share of the bonds, so a formally empty shell has one too.", "Energies are from the valence-band top, and states are counted down to −12 eV, or −17 for K 3p, In 5s, In 5p and Br 4p. A shell may have gaps between its marks, so its centre is a mean and needn't be a level. Weight in a distant band can pull a mark far out, and the centre too.", "The U lowers the filled states of the shell that it acts on and raises the empty ones, so these figures depend on its size.", "The shares of the highest filled and the lowest empty state are means over any states that are degenerate with them. Those within 0.3 eV can differ, since a flatter band nearby can outweigh that state.", "The rest of the states lies in shells that aren't named, such as most elements' outer s, or in no orbital, as between the atoms. Most metals' empty p shells aren't projected on, so their neighbours' counts and shares take in part of that weight.", "These states are calculated without spin–orbit coupling, which would split Br 4p and In 5p.", "The remaining notes are on the crystal's structure and ground state.", "In our tests on five chlorides and bromides, the gap in r²SCAN with a U was up to 1.5 eV too narrow.", "r²SCAN+U+rVV10 can choose the wrong magnetic order, or give one to a crystal that really has none."], "caution": "The crystal's structure or ground state is in some doubt; see the notes after the results.", "structure": {"cell": {"a": 15.003, "b": 11.749, "c": 7.695, "beta": 104.47}, "sites": [["K", "4e", 0, 0.176, 0.25], ["Mn", "8f", 0.2005, 0.1106, 0.741], ["In", "4e", 0, 0.5476, 0.25], ["Br", "8f", 0.1353, 0.3612, 0.1115], ["Br", "8f", 0.1346, 0.2931, 0.6054], ["Br", "8f", 0.1285, 0.0356, -0.0074]], "relaxed_in": "r²SCAN+U+rVV10 (U = 1.7 eV on Mn)", "starting_structure": "a calculated one from the Alexandria database"}, "values": {"filled_shells": {"K 3p": {"electrons_per_atom": 6.0, "centre_eV": -13.14, "lower_mark_eV": -13.2, "upper_mark_eV": -13.1}, "Mn 3d": {"electrons_per_atom": 5.2, "centre_eV": -4.02, "lower_mark_eV": -4.9, "upper_mark_eV": -1.9}, "In 5s": {"electrons_per_atom": 1.9, "centre_eV": -2.2, "lower_mark_eV": -4.9, "upper_mark_eV": -0.1}, "In 5p": {"electrons_per_atom": 0.9, "centre_eV": null, "lower_mark_eV": null, "upper_mark_eV": -1.7}, "Br 4p": {"electrons_per_atom": 5.6, "centre_eV": -2.61, "lower_mark_eV": -4.5, "upper_mark_eV": -1.4}}, "shares_within_0.3_eV_of_the_valence_band_top_percent": {"Br 4p": 50, "In 5s": 43, "Mn 3d": 4, "In 5p": 1, "the rest": 3}, "shares_within_0.3_eV_of_the_conduction_band_bottom_percent": {"In 5p": 38, "Mn 3d": 35, "Br 4p": 6, "In 5s": 1, "the rest": 19}, "shares_of_the_highest_filled_state_percent": {"Br 4p": 51, "In 5s": 41, "Mn 3d": 5, "In 5p": 1, "the rest": 2}, "shares_of_the_lowest_empty_state_percent": {"In 5p": 49, "Mn 3d": 17, "Br 4p": 8, "the rest": 26}}, "ground_state": {"method": "r²SCAN+U+rVV10", "program": "our DFT code", "energy_above_hull_meV_per_atom": 88, "magnetic_order": "antiferromagnetic"}, "notes_on_the_results": {"notes": ["Part of In 5p lies far down, among the s bands, which pull its lower mark down to −14.7 eV, and can pull its centre too, which comes out at −4.85 eV, so neither is given as a value.", "The highest energy at which K 3p holds most of the states is −13.09 eV, and the next band begins 7.90 eV above that.", "The remaining notes are on the crystal's structure and ground state.", "The crystal's relaxation moved far from the starting structure."]}, "run_times": {"this_property": ["Our DFT code, r²SCAN+U+rVV10 single point with density of states (40 atoms, 36 k-points, 160-point k-mesh for the density of states, spin-polarised): 11 min on 16 vCPUs (Intel Xeon)."]}}